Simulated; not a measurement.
{"formula": "La4V5Si4O22", "space_group": "C2/m", "property": "surface energy and work function", "of": {"face": "(1 0 0)", "terminations": ["2 O, with 3 V at 0.28 Å beneath it as cut", "LaO2, with O at 0.26 Å beneath it as cut"]}, "method": {"name": "r²SCAN on a slab", "program": "dft", "known_error": "In our r²SCAN tests on four faces of Fe and Ni, work functions were 0.25 to 1.0 eV too low, and Fe's mean surface energy matched measurement; other magnets' are untested."}, "notes": ["The slab was started in the crystal's magnetic order, and no other was tried at the face.", "The surface stress is rough: in our test on one face of a metal, it went from 0.8 to 1.9 N/m with the mesh and the thickness.", "The moments are sizes, for each element's outermost atoms, however deep those lie. Each is within a sphere whose radius is about 0.4 of its atom's shortest bond, so a change in that bond at the face changes the value by that alone.", "The cut breaks 12.8 La–O (2.43 to 2.73 Å) and 8.0 V–O (1.96 to 2.07 Å) bonds per nm², for the two new faces together.", "The slab's two sides differ, so its energy and stress are their means, and any pair of numbers is in the order of the terminations.", "The slab's atoms weren't shaken in DFT, so any distortion that orders the orbitals at the face may have been missed. In our tests with a U on six faces whose ions have a choice of orbitals, shaking lowered two surface energies, by 12 and 23%.", "The slab is bare and stoichiometric. A learned potential (PET-OMat) chose its cut and starting positions, from which r²SCAN relaxed it, with its middle held. A reconstruction may have been missed, and no other thickness was tried.", "The remaining notes are on the crystal's structure and ground state.", "Without a U, r²SCAN can turn an insulating oxide or halide with moments into a metal.", "r²SCAN can give a metal moments that are too large, or that the real one lacks, and can choose the wrong order."], "caution": "Some of these results are doubtful; see the notes after them.", "values": {"mean_surface_energy_J_per_m2": 1.3, "work_function_eV": [3.75, 3.49], "mean_tensile_surface_stress_averaged_over_directions_N_per_m": -0.4, "outer_atoms_move_out_from_slab_middle_A": [{"O": -0.01}, {"La": -0.23, "O": 0.05}], "moment_within_spheres_of_topmost_atoms_μB": [{"V": {"least": 0.99, "greatest": 1.9}}, {"V": 1.1}], "their_moment_within_spheres_in_the_crystal_μB": [{"V": 1.39}, {"V": 1.39}]}, "structure": {"cell": {"a": 13.492, "b": 5.606, "c": 11.154, "beta": 100.53}, "sites": [["La", "4i", 0.1425, 0, 0.2586], ["La", "4i", 0.4283, 0, 0.2518], ["V", "2a", 0, 0, 0], ["V", "2b", 0, 0.5, 0], ["V", "2c", 0, 0, 0.5], ["V", "4e", 0.25, 0.25, 0], ["Si", "4i", 0.2043, 0, 0.731], ["Si", "4i", 0.3615, 0, 0.543], ["O", "4i", 0.0903, 0, 0.6589], ["O", "4i", 0.1504, 0, 0.0116], ["O", "4i", 0.285, 0, 0.6405], ["O", "4i", 0.3096, 0, 0.4033], ["O", "4i", 0.3542, 0, 0.0172], ["O", "8j", 0.0207, 0.2516, 0.1292], ["O", "8j", 0.0695, 0.2633, 0.4156], ["O", "8j", 0.225, 0.2387, 0.8138]], "relaxed_in": "r²SCAN", "starting_structure": "a calculated one from the Materials Project", "slab": {"atoms": 70, "thickness_A": 13.3, "surface_cell": {"a": 5.61, "b": 11.15, "gamma": 90.0}}}, "ground_state": {"method": "r²SCAN", "program": "dft", "energy_above_hull_meV_per_atom": 0, "magnetic_order": "ferrimagnetic", "kind_of_order_is_decided_in_this_method": false}, "notes_on_the_results": {"notes": ["In r²SCAN+U (U = 1 eV on V) the crystal has a gap of 0.37 eV. Here it's relaxed and cut without the U, which our slabs keep only for closed shells, or for magnets with a clear gap. The slab's d or f electrons may still have settled in other orbitals than the crystal's, which isn't checked directly.", "The remaining notes are on the crystal's structure and ground state.", "The magnetic order is undecided, since the lowest states are too close to rank with confidence."]}, "run_times": {"this_property": ["The learned potential PET-OMat, first guess at the structure, which DFT may not use (35 atoms): 14 s on 4 vCPUs (AMD EPYC).", "The learned potential PET-OMat, screening and relaxations of candidate slabs, 5 runs: from 10 s (at most 96 atoms) to 14 min (at most 190 atoms, 8 faces) on 16 vCPUs (AMD EPYC), summing to 34 min.", "r²SCAN relaxation in a fixed cell, 2 runs (spin-polarised, cell with vacuum, 9 steps): 3.8 min (35 atoms, 35 k-points) and 7.1 min (70 atoms, 28 k-points) on 16 vCPUs (AMD EPYC).", "r²SCAN relaxation in a fixed cell (140 atoms, 12 k-points, spin-polarised, cell with vacuum, 9 steps): 8.6 min on 32 vCPUs (AMD EPYC).", "r²SCAN single point, 5 runs (spin-polarised): from 2.9 min (35 atoms, 500 k-points) to 17 min (35 atoms, 600 k-points) on 16 vCPUs (AMD EPYC), summing to 37 min.", "r²SCAN single point (140 atoms, 25 k-points, spin-polarised, cell with vacuum): 9.2 min on 32 vCPUs (AMD EPYC).", "Together these used 31 vCPU-hours.", "These runs were for 3 cuts of its faces together."]}}